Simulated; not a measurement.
{"reaction": "Rh(Me-amd)3 + NH3 → Rh(NH2)(Me-amd)2 + HMe-amd", "what": "Exchange of Me-amd in tris(N,N'-dimethylacetamidinato)rhodium with NH3, in the gas", "ligands": {"Me-amd": "N,N'-dimethylacetamidinato", "NH2": "amido"}, "about": "Each species is calculated as one uncharged molecule in vacuum, in its lowest form found, whatever its form in a real solid, liquid or vapour. Molecules are chosen to fill series, and some have never been made.", "series": ["Exchange of X in RhX3 with NH3, in the gas"], "method": {"program": "The DFT code, in Gaussian basis sets, with all electrons and scalar relativity (X2C).", "structures": "Shapes, conformers and spins were searched with the learned potential OrbMol-v2. The lowest few of each spin were then relaxed in PBE0-D3(BJ), which also gave the harmonic vibrations. That used x2c-TZVPPall on C and H, and the energies' basis on other atoms.", "energies": "Single points on those structures, each with a search for lower electronic states, in x2c-TZVPPall (quadruple zeta from K on) with added diffuse functions, and with no counterpoise correction. Open shells are unrestricted, and so is a singlet where that lowers it. Each species has the spin that is lowest in ωB97M-V, which is the main method. ωB97M(2) is a double hybrid. Its second-order term can fail badly for a partly filled d shell, above all in the first row.", "thermal_terms": "An ideal gas at 1 bar, of rigid rotors with PBE0-D3(BJ)'s unscaled harmonic vibrations. The entropy of modes under about 100 cm⁻¹ is damped by Grimme's formula. Only one conformer counts, so entropies and free energies of floppy molecules are rough. All the methods share these terms, and the spin–orbit shift.", "charges_and_bond_orders": "Intrinsic charges and spin populations come from the DFT code's own form of intrinsic atomic orbitals, and bond orders are Wiberg–Mayer indices in similar orbitals.", "spin_orbit_coupling": "Its shift is that of self-consistent two-component PBE0, in a triple-zeta basis with spin–orbit core potentials on heavy atoms. A light degenerate radical has its first-order lowering instead, and a free F, Cl or Br atom has its hydride's shift plus that lowering (an atom's from the DFT code's built-in PBE atom)."}, "check_against_measurements": "This reaction counts as unchecked, as the check had too few cases like it. On 30 measured exchange enthalpies (nearly all the mean, per ligand, of replacing all of a centre's halides, methyls or hydrides with HF or water), ωB97M-V is off by a mean of 5 kJ/mol (11%), and passes the marks that were set beforehand.", "check_of_the_search": "Of 139 random reactions that were searched again, with 2.5 times the effort and other random starts, 0 of 263 species and 2 of 32 saddles came out over 4 kJ/mol lower. The largest fall in a barrier was 41 kJ/mol (13%). The reaction enthalpies moved by a mean of 0.1 kJ/mol (0.04%). That leaves out 1 whose repeat hadn't ended.", "products_less_reactants": {"enthalpy_at_298_K_kJ_per_mol": {"ωB97M-V": 122.8, "PBE0-D3(BJ)": 119.4, "r²SCAN-D4": 113.1, "ωB97M(2)": 125.8}, "agreement": "The 4 values agree on its sign. They span 13 kJ/mol, or 10% of ωB97M-V's.", "its_parts_kJ_per_mol": {"ωB97M-V electronic energy": 121.2, "spin–orbit shift": -0.1, "PBE0-D3(BJ) zero-point energy": 6.9, "heating to 298 K": -5.3}, "PBE0-D3(BJ)_entropy_at_298_K_J_per_mol_K": 38, "ωB97M-V_Gibbs_energy_at_1_bar_kJ_per_mol": {"298 K": 111, "500 K": 100, "700 K": 87}, "D3(BJ)_dispersion's_part_of_PBE0's_value_kJ_per_mol": 20.3}, "barrier": {"path": "One step, in the reactant's spin, in which one molecule of the co-reactant binds to the centre, and passes a hydrogen to the leaving ligand's donor atom. No other mechanism was searched, and one may be faster. Any complex of the two reactants isn't calculated here. Where a Lewis acid meets a base such as NH3 or H2O, the barrier from their complex can be higher by 100 kJ/mol or more.", "search": "It's the lowest found in 32 tries with the learned potential OrbMol-v2, refined in PBE0-D3(BJ). Only the potential's own saddle, which lies close by, was followed downhill to both sides.", "check_against_measurements": "This kind of step is unchecked, as the check had no such case. A check on 9 measured activation energies (of β-hydride elimination from alkyls of B, Al and Ga, and of the decay of SiH4, Si2H6 and GeH4) missed its marks, as only 5 gave a saddle in PBE0. With ωB97M-V added for such saddles, 9 of the same cases give one, and ωB97M-V is off by a mean of 10 kJ/mol (6.3%), and most on Si2H6, whose saddle lies under its products. Its changes between like molecules are 83% off, and too few are clear for a verdict.", "notes": ["The saddle lies below the separate reactants, which first bind to each other.", "In enthalpy the saddle lies below the separate products, so parting those takes more than this barrier."], "from_the_separate_reactants_to_the_saddle_without_tunnelling": {"enthalpy_at_298_K_kJ_per_mol": {"ωB97M-V": -29.4, "PBE0-D3(BJ)": -34.7, "r²SCAN-D4": -38.0, "ωB97M(2)": -28.3}, "agreement": "The 4 values agree on its sign. They span 10 kJ/mol, or 33% of ωB97M-V's.", "its_parts_kJ_per_mol": {"ωB97M-V electronic energy": -24.9, "spin–orbit shift": 0.0, "PBE0-D3(BJ) zero-point energy": 3.9, "heating to 298 K": -8.3}, "PBE0-D3(BJ)_entropy_at_298_K_J_per_mol_K": -184, "ωB97M-V_Gibbs_energy_at_1_bar_kJ_per_mol": {"298 K": 25, "500 K": 60, "700 K": 94}, "D3(BJ)_dispersion's_part_of_PBE0's_value_kJ_per_mol": -16.8}, "saddle_in_PBE0-D3(BJ)": {"imaginary_wavenumber_cm⁻¹": 826, "breaking": [{"bond": "N–H", "length_Å": 1.317, "order": 0.41}, {"bond": "Rh–N", "length_Å": 3.19, "order": 0.0}], "forming": [{"bond": "N–H", "length_Å": 1.225, "order": 0.47}, {"bond": "Rh–N", "length_Å": 2.046, "order": 0.53}], "moving_hydrogen's_intrinsic_charge_e": 0.29, "centre's_intrinsic_charge_e": 0.98, "atoms_Å": "Rh 0.000 0.000 0.000; C -2.673 -1.723 0.773; N -1.828 -0.578 0.811; C -1.763 0.329 1.765; C -2.663 0.416 2.955; N -0.761 1.158 1.519; C -0.250 2.140 2.416; H -3.107 -1.842 -0.225; H -2.111 -2.642 0.988; H -3.498 -1.671 1.490; H -2.198 -0.056 3.824; H -2.866 1.456 3.211; H -3.614 -0.081 2.770; H -1.011 2.510 3.111; H 0.586 1.758 3.019; H 0.124 3.000 1.854; C 1.740 1.592 -3.933; N 1.013 1.286 -2.738; C -0.285 1.489 -2.596; C -1.083 2.052 -3.743; N -0.876 1.200 -1.455; C -2.266 1.547 -1.289; H 1.457 0.965 -4.789; H 1.652 2.639 -4.248; H 2.799 1.404 -3.741; H -1.276 3.117 -3.594; H -2.048 1.554 -3.832; H -0.548 1.940 -4.682; H -2.470 1.679 -0.230; H -2.529 2.482 -1.790; H -2.941 0.763 -1.659; C 0.408 -2.160 -2.390; N 0.586 -1.646 -1.072; C 0.945 -2.314 0.003; C 1.322 -3.759 0.048; N 0.893 -1.512 1.057; C 0.912 -1.931 2.419; H 0.694 -1.398 -3.118; H -0.640 -2.423 -2.586; H 1.014 -3.051 -2.579; H 0.458 -4.371 0.320; H 2.101 -3.934 0.791; H 1.685 -4.103 -0.919; H -0.099 -2.123 2.808; H 1.498 -2.844 2.568; H 1.353 -1.150 3.043; N 1.845 0.781 -0.416; H 1.579 1.044 -1.679; H 2.044 1.584 0.168; H 2.540 0.075 -0.202"}}, "rates": {"method": "Transition-state theory for this one path, with no tunnelling or recrossing, for a free precursor molecule in 100 Pa of the co-reactant. It's capped where the step or its reverse would outrun the collisions of hard spheres 5 Å across. Where the two bind by over about 90 kJ/mol, most of the precursor can be held as their complex, and reacts more slowly than this. It's the forward rate alone, in the high-pressure limit, so a small molecule at a reactor's pressure can be far slower, and a surface far faster. The rates aren't checked against measurements, and an error of 10 kJ/mol changes one 8-fold at 300 °C. The methods share their entropies, whose error can be tenfold too, and isn't in the spread.", "200 °C": {"log10_of_the_rate_per_s": {"ωB97M-V": -4.5, "PBE0-D3(BJ)": -4.2, "r²SCAN-D4": -3.5, "ωB97M(2)": -4.9}, "spread_across_methods_in_powers_of_ten": 1.4, "in_ωB97M-V": {"set_by": "the products' parting", "ΔH_kJ_per_mol": 122, "log10_of_the_prefactor_of_exp(−ΔH/RT)_per_s": 8.9}}, "300 °C": {"log10_of_the_rate_per_s": {"ωB97M-V": -2.1, "PBE0-D3(BJ)": -1.8, "r²SCAN-D4": -1.2, "ωB97M(2)": -2.3}, "spread_across_methods_in_powers_of_ten": 1.2, "in_ωB97M-V": {"set_by": "the products' parting", "ΔH_kJ_per_mol": 122, "log10_of_the_prefactor_of_exp(−ΔH/RT)_per_s": 9.0}}, "400 °C": {"log10_of_the_rate_per_s": {"ωB97M-V": -0.3, "PBE0-D3(BJ)": -0.1, "r²SCAN-D4": 0.4, "ωB97M(2)": -0.6}, "spread_across_methods_in_powers_of_ten": 1.0, "in_ωB97M-V": {"set_by": "the products' parting", "ΔH_kJ_per_mol": 122, "log10_of_the_prefactor_of_exp(−ΔH/RT)_per_s": 9.1}}}, "species": [{"species": "Rh(Me-amd)3", "name": "tris(N,N'-dimethylacetamidinato)rhodium", "formula": "C12H27N6Rh", "spin": "singlet", "spins_tried": ["singlet", "triplet", "quintet"], "starts_relaxed": {"by the learned potential": 46, "by DFT, until clearly higher": 5}, "in_PBE0-D3(BJ)": {"bonds_to_the_centre": [{"ligand": "Me-amd", "count": 3, "binds": "by 2 of its 2 possible donor atoms", "distances_Å": {"Rh–N": [2.046, 2.053]}, "sum_of_those_bonds'_orders": 0.89, "ligand's_intrinsic_charge_e": -0.33}], "angles_degrees": {"N–Rh–N": [63, 90, 104, 105, 163, 164]}, "centre's_charge_e": {"intrinsic": 0.99, "Bader": 1.21}, "dipole_moment_D": 0.24, "highest_filled_level_eV": -4.59, "orbital_gap_eV": 4.32, "zero_point_energy_kJ_per_mol": 1033.8, "entropy_at_298_K_J_per_mol_K": 736, "strongest_harmonic_infrared_bands_[cm⁻¹,km/mol]": [[1431, 245], [1597, 267], [1637, 625], [2977, 386], [3046, 255]], "atoms_Å": "Rh 0.000 0.000 0.000; C -1.901 -1.780 1.933; N -1.341 -0.563 1.449; C -1.168 0.543 2.153; C -1.804 0.810 3.480; N -0.341 1.339 1.509; C 0.015 2.684 1.804; H -2.417 -2.300 1.123; H -1.134 -2.468 2.319; H -2.626 -1.613 2.737; H -1.331 0.204 4.256; H -1.714 1.856 3.765; H -2.863 0.549 3.456; H -0.434 3.047 2.734; H 1.101 2.784 1.900; H -0.298 3.357 0.998; C 2.345 0.986 -1.999; N 1.054 1.063 -1.402; C -0.035 1.558 -1.967; C -0.041 2.406 -3.198; N -1.089 1.164 -1.285; C -2.448 1.552 -1.442; H 2.509 0.028 -2.511; H 2.512 1.784 -2.730; H 3.117 1.073 -1.230; H 0.766 3.138 -3.163; H -0.983 2.939 -3.310; H 0.106 1.789 -4.087; H -3.081 0.682 -1.647; H -2.830 2.014 -0.524; H -2.592 2.266 -2.259; C 0.034 -2.235 -2.345; N 0.355 -1.720 -1.059; C 1.218 -2.188 -0.180; C 1.907 -3.514 -0.233; N 1.373 -1.303 0.789; C 1.984 -1.542 2.053; H 0.426 -1.592 -3.144; H -1.051 -2.280 -2.477; H 0.428 -3.243 -2.509; H 1.485 -4.192 0.513; H 2.970 -3.401 -0.014; H 1.806 -3.980 -1.210; H 1.249 -1.809 2.826; H 2.724 -2.349 2.011; H 2.496 -0.640 2.397"}}, {"species": "NH3", "name": "ammonia", "formula": "H3N", "smiles": "N", "spin": "singlet"}, {"species": "Rh(NH2)(Me-amd)2", "name": "amidobis(N,N'-dimethylacetamidinato)rhodium", "formula": "C8H20N5Rh", "spin": "singlet", "spins_tried": ["singlet", "triplet", "quintet"], "starts_relaxed": {"by the learned potential": 46, "by DFT, until clearly higher": 5}, "in_PBE0-D3(BJ)": {"bonds_to_the_centre": [{"ligand": "NH2", "count": 1, "distances_Å": {"Rh–N": 1.886}, "bond_order": 0.88, "relaxed_force_constant_N_per_m": 310, "ligand's_intrinsic_charge_e": -0.34}, {"ligand": "Me-amd", "count": 1, "binds": "by 2 of its 2 possible donor atoms", "distances_Å": {"Rh–N": [2.011, 2.065]}, "sum_of_those_bonds'_orders": 0.97, "ligand's_intrinsic_charge_e": -0.25}, {"ligand": "Me-amd", "count": 1, "binds": "by 2 of its 2 possible donor atoms", "distances_Å": {"Rh–N": [2.053, 2.063]}, "sum_of_those_bonds'_orders": 0.89, "ligand's_intrinsic_charge_e": -0.31}], "angles_degrees": {"N–Rh–N": [63, 81, 95, 97, 107, 109, 134, 145, 168]}, "centre's_charge_e": {"intrinsic": 0.91, "Bader": 1.11}, "dipole_moment_D": 2.16, "highest_filled_level_eV": -4.96, "orbital_gap_eV": 4.16, "zero_point_energy_kJ_per_mol": 758.7, "entropy_at_298_K_J_per_mol_K": 607, "strongest_harmonic_infrared_bands_[cm⁻¹,km/mol]": [[1600, 199], [1633, 238], [1642, 229], [2984, 243], [3010, 198]], "atoms_Å": "Rh 0.000 0.000 0.000; N -1.776 0.258 -0.582; H -2.188 -0.196 -1.385; H -2.491 0.716 -0.034; C 1.789 -2.224 1.376; N 0.843 -1.163 1.408; C 0.414 -0.447 2.426; C 0.802 -0.633 3.856; N -0.402 0.483 1.968; C -0.825 1.630 2.704; H 1.365 -3.111 0.896; H 2.120 -2.507 2.379; H 2.672 -1.926 0.801; H 1.199 -1.631 4.033; H 1.565 0.094 4.144; H -0.060 -0.486 4.507; H -0.962 1.410 3.768; H -1.782 1.989 2.320; H -0.113 2.464 2.625; C 2.872 1.444 0.223; N 1.978 0.482 -0.330; C 1.949 0.078 -1.590; C 3.054 0.283 -2.574; N 0.790 -0.498 -1.828; C 0.361 -1.116 -3.038; H 3.004 1.254 1.291; H 3.863 1.406 -0.243; H 2.495 2.471 0.118; H 2.955 1.256 -3.063; H 3.046 -0.484 -3.346; H 4.023 0.256 -2.076; H 1.132 -1.107 -3.813; H 0.073 -2.158 -2.863; H -0.516 -0.601 -3.446"}}, {"species": "HMe-amd", "name": "N,N'-dimethylacetamidine", "formula": "C4H10N2", "smiles": "CN=C(C)NC", "spin": "singlet"}], "run_times": ["search over shapes, conformers and spins, with the learned potential OrbMol-v2, 4 runs (4 to 46 atoms): 11 to 1,236 s each on 4 vCPUs (AMD EPYC).", "PBE0-D3(BJ) relaxations and vibrations, in the DFT code (46 atoms): 1,622 s on 32 vCPUs (AMD EPYC).", "single points in four functionals, with PBE0's charges and bond orders, in the DFT code, 2 runs (46 to 50 atoms): 361 to 456 s each on 32 vCPUs (AMD EPYC).", "PBE0-D3(BJ) relaxations and vibrations, in the DFT code, 2 runs (4 to 16 atoms): 7 to 44 s each on 4 vCPUs (AMD EPYC).", "single points in four functionals, with PBE0's charges and bond orders, in the DFT code, 2 runs (4 to 16 atoms): 15 to 51 s each on 4 vCPUs (AMD EPYC).", "PBE0-D3(BJ) relaxations and vibrations, in the DFT code (34 atoms): 2,110 s on 16 vCPUs (AMD EPYC).", "single points in four functionals, with PBE0's charges and bond orders, in the DFT code (34 atoms): 607 s on 16 vCPUs (AMD EPYC).", "PBE0 single points without and with spin–orbit coupling, in the DFT code, 3 runs (34 to 50 atoms): 51 to 60 s each on 16 vCPUs (AMD EPYC).", "PBE0 single points without and with spin–orbit coupling, in the DFT code, 2 runs (4 to 16 atoms): 3 to 6 s each on 4 vCPUs (AMD EPYC).", "search for the saddle point, with the learned potential OrbMol-v2 (50 atoms): 2,204 s on 4 vCPUs (AMD EPYC).", "PBE0-D3(BJ) saddle search and vibrations, in the DFT code (50 atoms): 828 s on 32 vCPUs (AMD EPYC)."]}